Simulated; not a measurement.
{"formula": "Ba2TiGe2O8", "space_group": "P4bm", "property": "spin–orbit splittings at the band edges", "method": {"name": "r²SCAN with spin–orbit coupling", "program": "dft", "known_error": "In our tests on 11 semiconductors with no atom heavier than tellurium, r²SCAN's split-off energies were typically 5% under the measured ones (in Carrier and Wei, arXiv:cond-mat/0403409), while its gaps are usually too narrow, and its spin splittings have had only one test against measurement (Sakano et al., arXiv:1205.3005)."}, "notes": ["The bands, and so the gap, were made self-consistent with spin–orbit coupling, with no atom moved.", "Coordinates of k are in the reciprocal axes of the conventional cell.", "The remaining notes are on the crystal's structure and ground state.", "A measured crystal that otherwise matches it is reported with a distortion to a lower symmetry, which the calculated one lacks.", "In a wide-gap oxide of Ti, V, Nb, Ta, Mo or W, the gap in r²SCAN is typically 0 to 15% below the measured edge of absorption, by our tests."], "structure": {"cell": {"a": 8.762, "c": 5.365}, "sites": [["Ba", "4c", 0.172, 0.672, 0], ["Ti", "2a", 0, 0, 0.4425], ["Ge", "4c", 0.3681, 0.8681, 0.4784], ["O", "2a", 0, 0, 0.7568], ["O", "2b", 0.5, 0, 0.3414], ["O", "4c", 0.3729, 0.8729, 0.7972], ["O", "8d", 0.0806, 0.1985, 0.3296]], "relaxed_in": "r²SCAN", "starting_structure": "a measured one from the Crystallography Open Database"}, "values": {"r²SCAN_gap_without_the_coupling_eV": 4.5, "r²SCAN_gap_with_the_coupling_eV": 4.51, "valence_top_at": "near k = (0.25, 0.25, 0)", "conduction_bottom_at": "Γ", "valence_spin_splitting_meV": 2, "conduction_spin_splitting_meV": 0}, "ground_state": {"method": "r²SCAN", "program": "dft", "energy_above_hull_meV_per_atom": 9, "magnetic_order": "none"}, "notes_on_the_results": {"notes": ["Without the coupling, the conduction edge at Γ has three levels within 155 meV. With it, the second pair of levels there lies 2.3 meV higher than the first, and the third 153 meV higher. The closest fit to one threefold level has a split-off energy of under 1 meV. That doesn't count as a value, since unrelated levels can fit so small an energy by chance.", "Without the coupling, the valence edge isn't a threefold level that lies clear of the other bands, so it gets no split-off energy.", "Spins at the valence edge: the band's two branches lie 2.0 meV apart. The edge is a valley away from the k-points at which time reversal makes them meet, so it has no linear coefficient.", "Spins at the conduction edge: the band's two branches lie within 1 meV of each other. At Γ the level is fourfold, or nearly, so no one linear coefficient describes it.", "The remaining notes are on the crystal's structure and ground state.", "The crystal's relaxation began in space group Cmm2 with 26 atoms in the primitive cell, and ended within 0.03 Å of the higher symmetry of space group P4bm."]}, "run_times": {"this_property": ["r²SCAN+SOC single point with band energies (26 atoms, 24 k-points, with a search for the band edges over many further k-points): 96 s on 16 vCPUs (AMD EPYC)."]}}